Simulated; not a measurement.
{"formula": "K4U3O10", "space_group": "Cmmm", "property": "magnetic ordering temperature, exchange couplings and magnons", "method": {"name": "r²SCAN linear response, with a classical Monte Carlo", "program": "The DFT code and UppASD 6.0.2", "known_error": "Our tests had too few crystals with such spins to give its error."}, "notes": ["The spins are turned slightly, with all the electrons free to relax, and the energy is mapped on E = −Σ J e·e over pairs of unit vectors, so a positive J favours parallel spins.", "The response is on a k-mesh of 72 points, with 352 empty bands and a smearing of 0.05 eV.", "The response leaves out the U with which the crystal was relaxed.", "The Curie–Weiss temperature is much rougher than an ordering temperature, and can have the wrong sign where couplings compete.", "With the same couplings, quantum spins S would have mean-field and Curie–Weiss temperatures (S + 1)/S times as large as these classical ones.", "An element's sites are numbered as they come in the structure.", "The remaining notes are on the crystal's structure and ground state.", "The ground state's moments on uranium are the spins alone, without the orbital moments that spin–orbit coupling brings. The real moments on uranium, and their order, may be quite different, or they may vanish.", "In our tests on UO₂, CeO₂ and CeF₃, the gap in r²SCAN+U was about 1 to 3 eV too narrow (against the measured gaps in Chen and Kaltsoyannis, J. Phys. Chem. C 126, 11426, 2022; Lukens et al., Chemical Science, 2023; and Itoh et al., Journal of Luminescence, 2009).", "With spin–orbit coupling a gap in r²SCAN+U is usually too narrow, so it needn't be nearer the real one than the gap without.", "r²SCAN+U can choose the wrong magnetic order, or give one to a crystal that really has none.", "With a U, an order of the f orbitals can distort a crystal far more than it really does."], "caution": "Some of these results are doubtful; see the notes after them.", "structure": {"cell": {"a": 6.103, "b": 30.528, "c": 6.103}, "sites": [["K", "4i", 0, 0.2922, 0], ["K", "4i", 0, 0.4292, 0], ["K", "4j", 0, 0.0708, 0.5], ["K", "4j", 0, 0.2079, 0.5], ["U", "2a", 0, 0, 0], ["U", "2c", 0.5, 0, 0.5], ["U", "4i", 0, 0.1404, 0], ["U", "4j", 0, 0.359, 0.5], ["O", "4i", 0, 0.0715, 0], ["O", "4i", 0, 0.2043, 0], ["O", "4j", 0, 0.2947, 0.5], ["O", "4j", 0, 0.4303, 0.5], ["O", "8o", 0.2481, 0, 0.2481], ["O", "16r", 0.2451, 0.139, 0.2448]], "relaxed_in": "r²SCAN+U (U = 1 eV on uranium)", "starting_structure": "a calculated one from the Alexandria database"}, "values": {"curie_temperature_K": null}, "ground_state": {"method": "r²SCAN+U", "program": "dft", "energy_above_hull_meV_per_atom": 20, "magnetic_order": "ferrimagnetic"}, "notes_on_the_results": {"notes": ["Because of the f moments of U, none of the figures below is given as a value.", "In this calculation it is an insulator, with a gap of 0.34 eV. That is judged on a k-mesh, between whose points so narrow a gap may close. Its spins are U2 1.05, U1 1.03 and U4 1.01 μB, with what they induce around them. Spin–orbit coupling is left out, and the functional describes the f moments of U badly, so what follows may be far from the truth.", "The chief couplings in meV, each with the first atom's number of such neighbours and how their spins lie: U2–U4 −3.71 (2 at 4.30 Å, opposed); U2–U1 −2.81 (4 at 4.32 Å, opposed); U1–U4 −0.03 (8 at 6.09 Å, parallel).", "All of one atom's couplings add up to: U2 +18.5, U1 +10.7, U4 +3.66 meV. In such a sum each counts as positive where it favours this order. The model fades them out between 7 and 14 Å, and each sum is of the faded ones, though the chief couplings are given whole. In the model, parallel spins lie 9.3 meV per spin above this order, with the structure held.", "This order isn't quite stable in the model, but cooling it in UppASD finds nothing that is lower by a thousandth of its energy.", "In a classical Monte Carlo (UppASD) it orders at 18 K, against 47 K in mean field. In one direction its order has next to no stiffness, since its layers or chains are hardly coupled or since couplings cancel, and a lone layer or chain of such spins never quite orders. So the Monte Carlo's figure is only an estimate: the temperature at which the order spreads across the finite sample that was simulated, or across one of its layers. Whether and where the real crystal orders would depend on its anisotropy and on quantum fluctuations, which are left out. The Curie–Weiss temperature is −38 K for these classical spins. In a ferrimagnet the Curie–Weiss temperature describes only the susceptibility far above the transition, and says little about the transition itself.", "Magnons, by UppASD's linear spin-wave theory without anisotropy: their band is 33 meV wide, and some spins twist almost freely, at least in one direction, so no stiffness is given for the long waves.", "In our tests this response put near neighbours' couplings up to about 4 meV too far in favour of the order that it started from. With couplings as weak as these, that can decide whether the order is stable, and raise its temperature and its magnons' energies and speeds.", "The remaining notes are on the crystal's structure and ground state.", "The crystal's structure is within 0.1 Å of space group I4/mmm.", "The crystal's relaxation began in space group I4/mmm with 17 atoms in the primitive cell, and didn't keep that symmetry.", "Against the structure on which the magnetic orders were first compared, the lowest one's relaxation shifts atoms by up to 0.04 Å.", "The ground state's band edges weren't searched for again with spin–orbit coupling, so its gap with that may be too wide."]}, "run_times": {"this_property": ["r²SCAN single point (34 atoms, 30 k-points, spin-polarised, light settings): 44 s on 16 vCPUs (Intel Xeon).", "r²SCAN single point with exchange couplings (34 atoms, 72 k-points, spin-polarised): 13 min on 32 vCPUs (Intel Xeon).", "UppASD, classical Heisenberg Monte Carlo temperature scan with the model's ground state and spin waves (4 spins and 159 couplings per cell, supercells of some thousands of spins): 42 s on 16 vCPUs (Intel Xeon).", "Together these used 7.2 vCPU-hours."]}}